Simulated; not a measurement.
{"material": "amorphous SiO₂/largely crystalline HfO₂ with an oxide layer of 50% In and 50% Na", "family": "dipole layers between amorphous silica and largely crystalline hafnia", "design": {"dopant": "Na", "codopant": "In", "share": 50}, "added_cations_1e14_per_cm2": {"In": 3.63, "Na": 3.63}, "method": "Learned potentials made this structure. NEP89 quenched the two films, and PET-MAD relaxed them, and then, with every mass set to 25 u, melted the middle of the stack at 5000 K, held it at 3200 K for 4.5 ps, cooled it to 1400 K in 9 ps and then to 100 K, and relaxed it. r²SCAN at 500 eV (PAW, Γ point, dipole correction) then relaxed it for up to 12 steps, towards 0.12 eV/Å. Atoms tagged 0 stayed where the potentials put them, and those tagged 2 moved as one body. The undoped stacks' and crystalline oxides' values were calculated beforehand in the DFT code, with the same PAW files. A threshold shift is the vacuum step of a blank, which is the same stack with a layer of HfO₂, less this stack's.", "check_against_measurements": "This method missed its check: for six elements, differences between mean shifts were 0.32 V off, where 0.25 was allowed and predicting no change gives 0.44. That supports a large change's direction, and not its size. The other quantities are unchecked. No measured shift was compared for In. No measured shift was compared for Na.", "limits": "There is no silicon channel, gate metal or fixed charge, and the layer was put at the interface by hand. The potentials have no explicit long-range electrostatics. PET-MAD's energies favour large dipoles more than r²SCAN's do, so it probably exaggerates differences between layers. The slab's free faces can set its gap. The melt's height is fixed by an assumed volume for each oxide, which the added thickness mostly repeats.", "note": "This is one small glass. Its step scatters from glass to glass by 0.6 to 1.2 V, depending on the layer, so only the mean of many is a prediction. A state's shares are as the DFT code divides it among the atoms, and another division would give other shares.", "zero_of_the_shifts": "The blank only adds HfO₂ to HfO₂, which should shift nothing, yet its vacuum step lies 0.26 ± 0.05 V from that of the stack with no layer, for an unknown cause. So the zero of these shifts is unsure by about that much, and those from the blank were mostly more negative than the measured ones.", "threshold_shift_of_all_cells_V": {"mean": -0.918, "standard_error": 0.085, "cells": 128, "mean_from_the_stack_with_no_layer": -0.653}, "r2SCAN": {"vacuum_step_hafnia_less_silica_eV": -0.33, "slab_gap_eV": 2.912, "highest_filled_state_shares": {"Si": 0.0, "O": 0.94, "Hf": 0.05, "Na": 0.01, "In": 0.0}, "lowest_empty_state_shares": {"Si": 0.05, "O": 0.52, "Hf": 0.04, "Na": 0.02, "In": 0.37}, "threshold_shift_V": -1.692, "largest_force_left_eV_per_angstrom": 0.029, "dopants": {"In": {"effective_coordination_number": 4.36, "oxygen_bond_angstrom": 2.108, "share_of_its_oxygens_on_Si": 0.56, "share_of_its_oxygens_on_Hf": 0.5}, "Na": {"effective_coordination_number": 4.97, "oxygen_bond_angstrom": 2.438, "share_of_its_oxygens_on_Si": 0.61, "share_of_its_oxygens_on_Hf": 0.39}}, "Si_O_Si_bridges": 42, "oxygens_on_one_Si": 12, "O_O_bonds": 0}, "structure_from_the_learned_potentials": {"cell_angstrom": [10.5, 10.5, 29.0], "elements": "Si O Si O Si O Si Si O O O Si O Si O O O Si O O O O Si O Si O O O O Si O O O O O O Si Si Si Si Si O O O O O Si O O O O O O O O O Si O O O Si Si O O O Si O Si O O Si Si O O Hf Hf O O Hf O Hf O O O O Hf Hf O Hf O Hf O O Hf O O O O O Hf O Hf O O O O Hf O O O O Hf O O Hf O O Hf Hf O O Hf O Hf Hf O Hf O O O Hf O O O Hf O O O O O O Hf Hf O O Na O O O Na Na O O In O O In In In Na", "tags": "0101000011111101111111011001100100101110100001111000001000010100110100101212211221211221122211122111212111112212111122111222121212212212221212221111111111111111", "positions_angstrom": [[3.743, 9.258, 7.486], [5.212, 4.032, 10.849], [0.996, 9.025, 6.644], [2.731, 2.095, 13.936], [5.669, 6.847, 7.652], [3.729, 0.395, 7.699], [1.188, 6.043, 6.325], [9.689, 3.949, 6.093], [9.596, 10.086, 15.05], [0.813, 6.915, 13.266], [8.785, 2.75, 11.849], [8.616, 0.27, 9.158], [1.2, 8.034, 10.797], [1.362, 3.734, 10.87], [6.398, 7.084, 9.077], [1.525, 6.462, 17.32], [4.182, 4.255, 13.281], [7.228, 6.881, 12.657], [0.356, 4.804, 10.173], [9.127, 0.483, 10.663], [6.496, 5.433, 12.518], [1.625, 4.045, 12.429], [3.985, 4.706, 6.446], [8.012, 0.739, 13.422], [2.68, 3.696, 13.683], [5.349, 4.508, 5.52], [6.988, 3.467, 7.354], [0.646, 2.313, 10.679], [2.166, 4.71, 14.878], [10.188, 5.199, 8.759], [9.614, 4.097, 7.721], [8.348, 6.694, 13.784], [8.946, 6.193, 9.043], [3.477, 3.138, 6.685], [2.752, 3.814, 10.03], [4.702, 2.614, 8.766], [5.556, 4.158, 12.427], [9.467, 10.363, 13.467], [4.168, 2.941, 10.251], [4.295, 1.884, 7.382], [7.91, 2.396, 13.181], [2.595, 9.152, 6.336], [4.532, 5.652, 7.696], [8.241, 4.316, 5.388], [0.747, 9.041, 8.255], [4.011, 1.765, 11.28], [5.204, 8.785, 14.162], [8.321, 9.076, 9.09], [9.754, 9.021, 12.591], [8.18, 1.117, 6.35], [0.695, 7.567, 5.978], [9.844, 1.242, 8.359], [0.072, 10.287, 6.156], [0.232, 5.026, 5.507], [10.481, 1.001, 12.837], [2.716, 5.594, 5.921], [6.854, 4.629, 6.202], [5.634, 1.477, 6.569], [7.288, 1.22, 8.76], [6.348, 2.811, 12.978], [9.772, 1.103, 6.708], [9.919, 1.651, 11.449], [5.046, 8.304, 7.149], [3.22, 8.6, 8.879], [7.866, 7.327, 11.192], [7.946, 7.458, 9.587], [6.85, 6.189, 6.712], [1.741, 9.105, 9.619], [0.929, 5.877, 7.936], [10.278, 2.436, 5.909], [0.766, 8.319, 12.44], [7.044, 1.832, 7.264], [1.313, 3.096, 17.881], [3.083, 3.113, 21.599], [7.886, 3.59, 16.284], [1.834, 6.604, 23.186], [5.938, 4.859, 23.609], [6.936, 3.752, 18.356], [2.949, 10.14, 19.405], [0.688, 4.855, 23.612], [1.835, 3.107, 23.186], [4.13, 1.384, 19.949], [8.333, 3.106, 21.6], [6.2, 4.592, 16.068], [7.163, 1.68, 16.218], [9.746, 8.355, 22.081], [7.085, 3.107, 23.186], [6.649, 6.46, 18.338], [2.895, 3.085, 19.407], [0.69, 8.355, 23.606], [4.497, 8.359, 22.081], [5.612, 10.108, 21.796], [4.138, 6.616, 17.717], [5.345, 4.837, 17.872], [1.638, 4.958, 19.535], [0.69, 1.357, 23.608], [8.332, 6.61, 21.599], [7.035, 1.274, 19.6], [1.821, 8.31, 19.508], [5.503, 8.284, 18.377], [3.131, 4.86, 23.558], [8.241, 6.79, 19.507], [0.36, 6.603, 21.796], [6.352, 9.402, 15.174], [4.269, 8.234, 19.972], [1.778, 9.361, 13.141], [8.067, 10.084, 19.474], [9.479, 8.474, 19.938], [0.362, 3.107, 21.795], [3.081, 10.106, 21.598], [6.923, 9.624, 17.751], [9.747, 4.855, 22.082], [4.273, 4.914, 19.884], [9.672, 4.852, 16.139], [0.305, 1.351, 18.271], [9.584, 1.307, 19.935], [8.382, 1.36, 23.557], [1.833, 10.105, 23.183], [7.813, 10.344, 16.088], [1.437, 10.227, 17.663], [4.234, 9.822, 17.944], [9.747, 1.358, 22.082], [5.939, 1.357, 23.611], [7.083, 6.608, 23.184], [8.181, 2.868, 19.563], [3.132, 8.357, 23.556], [2.847, 6.563, 19.432], [3.131, 1.359, 23.551], [6.933, 8.414, 19.884], [8.379, 4.858, 23.554], [4.497, 4.858, 22.082], [9.281, 4.85, 19.778], [8.382, 8.358, 23.558], [8.331, 10.109, 21.6], [0.167, 4.881, 18.013], [5.611, 3.108, 21.797], [3.082, 6.608, 21.599], [5.94, 8.36, 23.608], [1.708, 1.326, 19.666], [0.358, 10.106, 21.796], [4.444, 10.07, 13.53], [4.499, 1.357, 22.08], [7.085, 10.108, 23.187], [5.611, 6.609, 21.794], [9.314, 10.299, 17.766], [2.877, 6.164, 9.529], [4.08, 3.291, 17.82], [1.997, 10.462, 10.37], [8.519, 3.259, 14.387], [1.91, 0.037, 15.183], [5.439, 1.355, 18.049], [9.585, 6.782, 18.023], [6.069, 7.95, 13.04], [2.926, 0.36, 12.264], [9.305, 2.906, 17.821], [4.183, 7.804, 14.987], [0.288, 8.477, 18.116], [10.047, 5.76, 14.35], [2.99, 6.396, 15.79], [5.048, 1.547, 14.462]]}, "structure_after_r2SCAN": {"cell_angstrom": [10.5, 10.5, 29.0], "elements": "Si O Si O Si O Si Si O O O Si O Si O O O Si O O O O Si O Si O O O O Si O O O O O O Si Si Si Si Si O O O O O Si O O O O O O O O O Si O O O Si Si O O O Si O Si O O Si Si O O Hf Hf O O Hf O Hf O O O O Hf Hf O Hf O Hf O O Hf O O O O O Hf O Hf O O O O Hf O O O O Hf O O Hf O O Hf Hf O O Hf O Hf Hf O Hf O O O Hf O O O Hf O O O O O O Hf Hf O O Na O O O Na Na O O In O O In In In Na", "tags": "0101000011111101111111011001100100101110100001111000001000010100110100101212211221211221122211122111212111112212111122111222121212212212221212221111111111111111", "positions_angstrom": [[3.743, 9.258, 7.486], [5.274, 4.141, 10.7], [0.996, 9.025, 6.644], [2.815, 2.141, 13.861], [5.669, 6.847, 7.652], [3.729, 0.395, 7.699], [1.188, 6.043, 6.325], [9.689, 3.949, 6.093], [9.761, 10.127, 14.827], [0.802, 6.88, 13.154], [9.035, 2.812, 11.554], [8.619, 0.261, 9.124], [1.302, 7.971, 10.735], [1.45, 3.806, 10.765], [6.398, 7.084, 9.077], [1.592, 6.694, 16.955], [4.347, 4.216, 13.15], [7.18, 7.028, 12.518], [0.336, 4.836, 10.184], [9.231, 0.461, 10.59], [6.605, 5.515, 12.369], [1.745, 4.057, 12.321], [3.985, 4.706, 6.446], [8.317, 0.935, 13.246], [2.815, 3.727, 13.572], [5.349, 4.508, 5.52], [6.988, 3.467, 7.354], [0.844, 2.354, 10.429], [2.389, 4.769, 14.742], [10.188, 5.199, 8.759], [9.614, 4.097, 7.721], [8.243, 6.994, 13.706], [8.946, 6.193, 9.043], [3.477, 3.138, 6.685], [2.807, 4.029, 9.897], [4.702, 2.614, 8.766], [5.692, 4.224, 12.259], [9.72, 10.451, 13.269], [4.156, 3.082, 10.192], [4.295, 1.884, 7.382], [8.144, 2.564, 12.892], [2.595, 9.152, 6.336], [4.532, 5.652, 7.696], [8.241, 4.316, 5.388], [0.747, 9.041, 8.255], [3.848, 1.964, 11.241], [5.256, 8.966, 13.883], [8.319, 9.091, 8.99], [9.915, 9.093, 12.398], [8.18, 1.117, 6.35], [0.695, 7.567, 5.978], [9.844, 1.242, 8.359], [0.072, 10.287, 6.156], [0.232, 5.026, 5.507], [10.764, 1.05, 12.592], [2.716, 5.594, 5.921], [6.854, 4.629, 6.202], [5.634, 1.477, 6.569], [7.288, 1.22, 8.76], [6.565, 2.882, 12.667], [9.772, 1.103, 6.708], [10.133, 1.662, 11.202], [5.046, 8.304, 7.149], [3.22, 8.6, 8.879], [7.918, 7.456, 11.116], [7.963, 7.484, 9.52], [6.85, 6.189, 6.712], [1.754, 9.105, 9.606], [0.929, 5.877, 7.936], [10.278, 2.436, 5.909], [0.872, 8.298, 12.36], [7.044, 1.832, 7.264], [1.344, 3.341, 17.502], [3.209, 3.324, 21.146], [7.936, 3.756, 15.944], [1.96, 6.816, 22.732], [6.064, 5.071, 23.156], [7.048, 4.01, 17.939], [3.038, 10.348, 18.958], [0.814, 5.067, 23.159], [1.961, 3.318, 22.732], [4.236, 1.576, 19.491], [8.458, 3.318, 21.147], [6.254, 4.745, 15.63], [7.225, 1.874, 15.682], [9.872, 8.566, 21.628], [7.21, 3.319, 22.733], [6.726, 6.685, 17.865], [2.983, 3.292, 18.97], [0.816, 8.567, 23.153], [4.623, 8.57, 21.628], [5.738, 10.32, 21.343], [4.21, 6.803, 17.291], [5.419, 5.042, 17.432], [1.761, 5.185, 19.151], [0.816, 1.569, 23.155], [8.458, 6.822, 21.146], [7.123, 1.497, 19.177], [1.913, 8.516, 19.092], [5.597, 8.492, 17.903], [3.257, 5.072, 23.105], [8.318, 7.0, 19.051], [0.486, 6.815, 21.343], [6.528, 9.496, 14.764], [4.39, 8.471, 19.506], [1.921, 9.277, 13.088], [8.146, 10.3, 19.056], [9.573, 8.681, 19.498], [0.488, 3.319, 21.342], [3.207, 10.318, 21.145], [6.947, 9.922, 17.332], [9.873, 5.067, 21.629], [4.401, 5.124, 19.441], [9.675, 5.004, 15.877], [0.394, 1.55, 17.818], [9.7, 1.51, 19.505], [8.508, 1.572, 23.104], [1.959, 10.317, 22.73], [7.925, 10.533, 15.694], [1.531, 10.412, 17.263], [4.256, 9.998, 17.42], [9.873, 1.569, 21.629], [6.065, 1.569, 23.158], [7.209, 6.82, 22.731], [8.287, 3.055, 19.122], [3.258, 8.569, 23.103], [2.956, 6.787, 19.021], [3.257, 1.571, 23.098], [7.027, 8.621, 19.409], [8.504, 5.07, 23.101], [4.623, 5.07, 21.629], [9.399, 5.058, 19.303], [8.508, 8.569, 23.105], [8.457, 10.32, 21.147], [0.295, 5.15, 17.633], [5.737, 3.319, 21.344], [3.208, 6.819, 21.146], [6.066, 8.572, 23.155], [1.811, 1.536, 19.209], [0.484, 10.318, 21.343], [4.504, 10.285, 13.335], [4.625, 1.569, 21.627], [7.211, 10.319, 22.734], [5.737, 6.821, 21.341], [9.376, 10.503, 17.366], [2.964, 6.322, 9.64], [4.165, 3.48, 17.387], [1.948, 10.464, 10.364], [8.715, 3.619, 13.976], [2.86, -0.378, 15.342], [5.521, 1.543, 17.608], [9.635, 7.032, 17.565], [5.908, 8.01, 12.722], [2.802, 0.519, 12.275], [9.309, 2.922, 17.355], [4.212, 8.104, 14.811], [0.363, 8.693, 17.688], [9.823, 5.783, 14.017], [3.025, 6.578, 15.42], [5.176, 1.792, 14.175]]}, "run_times": ["melt and quench of 2 cells with the learned potential PET-MAD, 64 runs (160 atoms): 1,886 to 6,805 s each on 4 vCPUs (AMD EPYC, Intel Xeon).", "r²SCAN relaxation, 128 runs (160 atoms): 115 to 591 s each on 16 vCPUs (AMD EPYC, Intel Xeon).", "HSE06 single point, 4 runs (160 atoms): 429 to 851 s each on 16 vCPUs (AMD EPYC, Intel Xeon)."]}